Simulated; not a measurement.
{"formula": "Ba2InTaO6", "space_group": "Fm-3m", "property": "band gap's change with temperature", "method": {"name": "the non-adiabatic theory of Allen, Heine and Cardona, with r²SCAN's electrons and harmonic phonons from displaced atoms in a supercell, and a learned potential's thermal expansion", "program": "VASP 6.6.1, with our DFT code for the Born charges, the electronic permittivity and the expansion's effect on the gap; UPET 0.3.1 for the learned potentials; phonopy 4.13.0 to test the phonons; and our own scripts for the force constants, the longest polar waves, Fröhlich's estimate and the expansion", "known_error": "In our tests on tetrahedral group IV, III–V and II–VI semiconductors, 12 slopes near 300 K were typically 12% off measurement, mostly too gentle, and 15 zero-point shifts 40% off (most against the values in Miglio et al., arXiv:2011.12765), mostly too large in size, but other crystals may err far more: in LiH the method missed nearly all of the gap's measured fall from 0 to 300 K."}, "notes": ["Each shift, and each change of the cell, is from the static crystal, whose atoms are at rest. A band edge's shift is positive upward in energy. The edges' wave vectors are the ground state's, and a real or warm crystal may order its valleys otherwise. Excitons, spin–orbit coupling and the phonons' anharmonicity are left out.", "The thermal expansion is by the quasi-harmonic approximation to first order, in the learned potential PET-OMAD, on a structure that the potential relaxed and DFT didn't. Its strains are put on the cell that is given, and DFT gives their effect on the gap.", "Such potentials' expansions are typically 10 to 20% off measurement, and sometimes far more.", "The phonons were calculated in one supercell, of 80 atoms and with one wave vector for its electrons, and interpolated to a mesh of 12×12×12, with a correction for longer polar waves.", "A broadening of the levels by 20 meV leaves the polar phonons' part of the slope unsure by about 20%, and usually too steep.", "With Ta, spin–orbit coupling can change an edge and its shift.", "Fröhlich's binding, αħω, is what the field of the polar phonons alone would give a carrier at its band edge, and is only for comparison. Its mass is the square of the mean of √m over directions and over the edge's bands, a polar phonon's energy from the edge.", "The gap at 300 K is the ground state's gap without spin–orbit coupling plus the shift, so it has that gap's error.", "The remaining notes are on the crystal's structure and ground state.", "In a wide-gap oxide of Ti, V, Nb, Ta, Mo or W, the gap in r²SCAN is typically 0 to 15% below the measured edge of absorption, by our tests."], "values": {"slope_at_300_K_meV_per_K": -0.87, "zero_point_shift_meV": -593, "shift_at_300_K_meV": -740, "change_from_0_to_300_K_meV": -147, "band_gap_at_300_K_in_r²SCAN_eV": 4.06, "by_vibrations_at_a_fixed_lattice": {"slope_at_300_K_meV_per_K": -0.78, "zero_point_shift_meV": -572, "shift_at_300_K_meV": -702}, "by_thermal_expansion": {"slope_at_300_K_meV_per_K": -0.09, "zero_point_shift_meV": -20, "shift_at_300_K_meV": -38}, "valence_edge_at_a_fixed_lattice": {"at": "Γ", "slope_at_300_K_meV_per_K": 0.33, "zero_point_shift_meV": 242, "shift_at_300_K_meV": 295}, "conduction_edge_at_a_fixed_lattice": {"at": "X", "slope_at_300_K_meV_per_K": -0.45, "zero_point_shift_meV": -330, "shift_at_300_K_meV": -408}, "frohlich_coupling": {"hole": 4.1, "electron": 5.0}, "frohlich_binding_meV": {"hole": 261, "electron": 319}, "frohlich_mass_m_e": {"hole": 2.1, "electron": 3.1}, "mean_electronic_permittivity": 4.3, "mean_static_permittivity": 25.3, "mean_polar_phonon_meV": 63, "mean_phonon_meV": 36, "rms_displacement_along_one_axis_pm": {"O": {"0 K": 6.1, "300 K": 9.3}, "In": {"0 K": 3.0, "300 K": 5.4}, "Ba": {"0 K": 3.6, "300 K": 8.0}, "Ta": {"0 K": 2.6, "300 K": 5.1}}, "volume_change_in_a_learned_potential_percent": {"0 K": 0.59, "300 K": 1.09}}, "measured": ["Measured: static permittivity 37.2 (ceramic, microwave frequency)."], "structure": {"cell": {"a": 8.305}, "sites": [["Ba", "8c", 0.25, 0.25, 0.25], ["In", "4a", 0, 0, 0], ["Ta", "4b", 0.5, 0.5, 0.5], ["O", "24e", 0.2604, 0, 0]], "relaxed_in": "r²SCAN", "starting_structure": "a calculated one from the Materials Project"}, "ground_state": {"method": "r²SCAN", "program": "our DFT code", "energy_above_hull_meV_per_atom": 0, "band_gap_eV": 4.8, "band_gap_with_spin_orbit_eV": 4.75, "magnetic_order": "none"}, "notes_on_the_results": {"notes": ["A second learned potential, PET-MAD, gives its own expansion, likewise of a structure that it relaxed, which moves the gap by −19 meV at 0 K and −34 meV at 300 K, with a slope of −0.076 meV/K.", "Halving that mesh moves the shifts at 0 and 300 K by 16 and 16 meV, and the slope by 0.04 meV/K.", "In VASP's runs for the vibrations, the gap between the wave vectors of the ground state's edges is 4.80 eV before any shift."]}, "run_times": {"this_property": ["Our DFT code, r²SCAN single point, 8 runs (10 atoms): from 9 s (4×4×4 k-mesh) to 11 s (7×7×7 k-mesh) on 4 vCPUs (AMD EPYC), summing to 79 s.", "Our DFT code, r²SCAN DFPT permittivity and Born charges with their ground state (10 atoms, 4×4×4 k-mesh, further k-points of its own for the field's response): 34 s on 4 vCPUs (AMD EPYC).", "The learned potential PET-OMAD, relaxation, and quasi-harmonic phonons in supercells (10-atom unit cell): 44 s on 4 vCPUs (AMD EPYC).", "Our DFT code, r²SCAN single point with band energies, 7 runs (10 atoms, 4×4×4 k-mesh, bands at 23 k-points): 10 to 13 s each on 4 vCPUs (AMD EPYC), summing to 78 s.", "The learned potential PET-MAD, relaxation, and quasi-harmonic phonons in supercells (10-atom unit cell): 64 s on 4 vCPUs (AMD EPYC)."]}}